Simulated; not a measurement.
{"formula": "Bi2PdZrO6", "space_group": "C2", "property": "point defect", "of": {"defect": "Pb on Bi's site"}, "method": {"name": "r²SCAN supercell at one k-point, searched from several starting structures in PBEsol, relaxed in VASP, given its energies by single points in our DFT code, corrected for its size, and set against HSE06's band edges", "program": "VASP 6.6.1 for the supercells' structures, with our DFT code for their energies, our DFT code for the band edges and the permittivity, and pydefect 0.10.1 for the correction", "known_error": "Twenty-four acceptors' levels were 0.26 eV from measured ones on average, and mostly too deep; formation energies were 0.5 eV off for Schottky and Frenkel pairs, nearly all in halides, and a like calculation of neutral oxygen vacancies was 0.8 eV off. All those tests but the oxygen vacancies' had VASP's energies for the supercells, and not our DFT code's. The cells weren't relaxed again in our DFT code, which would usually change the energies only slightly."}, "notes": ["Charges from +1 to −1 were calculated, in a supercell of 60 atoms whose images lie 10.0 Å apart. There, at one mean-value k-point, away from Γ, VASP relaxed eight defect structures with PBEsol, and then, with r²SCAN, the best at each charge that the defect held. A relaxation stops, often at its first step in the second functional, once it is predicted to gain under 4 meV more in the first or 8 meV in the second, and that gain is counted. One that runs out of steps may have up to 50 meV left. The size correction (after Kumagai and Oba) uses a static permittivity of 28 to 106 by axis.", "Spin–orbit coupling is left out, and could move a level in the 6p shell of Pb by half an eV or more, though hardly one in its 6s shell.", "Only the nearest neighbours are listed, so longer bonds may be left out. In such a compound of Bi and Pd, HSE06's gap may be too wide as well as too narrow, and the levels' depths err with it. The edges' error also passes into the formation energies of charged states, and of those with a shallow or localised carrier.", "The remaining notes are on the crystal's structure and ground state.", "In our tests on compounds of Rh, Ir, Pd, Pt or Au with oxygen or a halogen, the gap in r²SCAN was typically 30 to 50% narrower than HSE06's, which may itself be too wide."], "caution": "Some of these results are doubtful; see the notes after them.", "structure": {"cell": {"a": 10.788, "b": 5.558, "c": 5.013, "beta": 109.64}, "sites": [["Bi", "4c", 0.2418, 0, 0.7317], ["Pd", "2a", 0, 0.9525, 0], ["Zr", "2b", 0, 0.4407, 0.5], ["O", "4c", 0.0864, 0.6979, 0.3004], ["O", "4c", 0.0894, 0.1953, 0.3003], ["O", "4c", 0.181, 0.3901, 0.813]], "relaxed_in": "r²SCAN", "starting_structure": "a calculated one from the Alexandria database"}, "values": {"host_band_gap_eV": 2.62, "stable_charges": [-1], "further_charges_may_be_stable": true, "transition_levels": [], "formation_energy_with_fermi_level_at_valence_band_top_eV": {"-1": 1.24}, "formation_energy_with_fermi_level_in_mid_gap_eV": -0.06, "growth_for_these_energies": {"favours_the_defect": "most", "chemical_potentials_from_elements_at_0_K_eV": {"Pb": -1.4, "Bi": -1.58}, "in_equilibrium_with": ["the phases into which the crystal would decompose, in its place", "O₂ gas at 1000 K and 1 bar", "solid Bi₂PdO₄ from the Materials Project", "solid PbO from the Materials Project", "solid PbPd₆O₈ (structure by analogy)"]}}, "ground_state": {"method": "r²SCAN", "program": "our DFT code", "energy_above_hull_meV_per_atom": 109, "magnetic_order": "none"}, "notes_on_the_results": {"notes": ["Aligned by the mean electrostatic potential, HSE06's valence-band top lies 0.71 eV below r²SCAN's, and its conduction-band bottom 0.50 eV above r²SCAN's, whose gap is 1.41 eV with the supercell's settings. These values leave out spin–orbit coupling, which narrows the ground state's gap by 0.09 eV. Unless it is said below, a deep level stays put while those edges move, so its depth changes by that edge's shift.", "The formation energies and levels are from single points in our DFT code with r²SCAN, at the same k-point, on the structures that VASP relaxed: the perfect cell's and the defect's at charges of +1, 0 and −1, and also as the trapped hole distorts it. The elements' energies are our DFT code's too, as the chemical potentials are. The structures, the spins, the orbitals that decide which states count and the relaxation that follows a capture are VASP's. So are r²SCAN's own gap and band edges above, and the energy by which the perfect crystal traps a carrier, which therefore compares only roughly with the energies here.", "It isn't known whether the defect can turn positive. It isn't clear whether one of its orbitals shifts with a band edge from r²SCAN to HSE06, which leaves its acceptor level (between 0.33 and 0.68 eV above the valence-band top) unsettled.", "At a charge of −1, it has 6 O at 2.35 to 2.81 Å, where Bi had 6 O at 2.21 to 2.81 Å. At a charge of 0 the defect has the localised hole. 37% of its orbital is on one Pd, with 21% on one O and 8% on one Pb nearby. The Pd's 4 bonds to O, of 2.00 to 2.05 Å, shorten by between 0.02 and 0.10 Å.", "These energies put the crystal 109 meV per atom above its competing phases of other formulas, so it is taken as level with them, which narrows the chemical potentials' range or fixes them.", "At a charge of 0 the defect can capture an electron from the conduction-band bottom, which frees 2.29 eV. Its luminescence isn't settled, since its level (0/−1) turns on whether one of its orbitals moves with a band edge, which is in doubt, so these numbers are only for information. The atoms then move, by 2.5 amu^½ Å in mass-weighted distance, and give 0.69 eV to phonons, so the emission peaks at 1.60 eV. Of that relaxation, 0.26 eV is the correction for the cell's size, mostly for the ions' polarisation beyond it. The motion and its forces are only those within the cell. By the forces that set off that motion, the phonons' mean energy is 61 meV, and so the Huang–Rhys factor is 11. That makes the band 0.48 eV wide at half its height in the cold, and 0.53 eV at 300 K. The two states' parabolas cross 0.92 eV up, which is the classical barrier to capture without light. Any error in HSE06's gap passes into these energies.", "A hole traps itself beside it by 0.32 eV, and in the perfect crystal by perhaps 0.19 eV, both by VASP, so the defect hardly binds it, and the energy and levels at a charge of 0 aren't counted.", "These numbers aren't settled, and are only for information. With the Fermi level at the valence-band top, the formation energy came out at 0.91 eV at a charge of 0. A localised carrier's energy is from an orbital of the distorted cell without it, and moves with its band edge from r²SCAN to HSE06. Counted from the valence-band top, the runs put the level (0/−1) at 0.33 eV.", "O₂ is taken as no richer than at 1000 K and 1 bar, and all else is at 0 K. With the Fermi level less than 1.37 eV below the conduction-band bottom its energy is below zero, so it would form until it had pushed the Fermi level back. No growth is in equilibrium with so unstable a crystal. Its own atoms' chemical potentials are on average 0.11 eV higher than those that are used, and one element's may be many times that, which would shift the formation energies, but not the levels."]}, "run_times": {"this_property": ["Our DFT code, r²SCAN single point (10 atoms, 72 k-points): 8 s on 4 vCPUs (Intel Xeon).", "Our DFT code, HSE06 single point with band energies (10 atoms, 135 k-points, bands at 6 k-points): 1.9 min on 16 vCPUs (AMD EPYC).", "Our DFT code, r²SCAN single point with band energies (10 atoms, 135 k-points, bands at 4 k-points): 17 s on 4 vCPUs (Intel Xeon).", "Our DFT code, r²SCAN DFPT Γ-point phonons, permittivity and Born charges with their ground state (10 atoms, 120 k-points, further k-points of its own for the field's response): 79 s on 16 vCPUs (AMD EPYC).", "Our DFT code, r²SCAN DFPT Γ-point phonons with their ground state (10 atoms, 480 k-points): 2.1 min on 16 vCPUs (Intel Xeon).", "pydefect, finite-size charge corrections, 16 runs: 2 to 3 s each on 4 vCPUs (AMD EPYC), summing to 44 s.", "Our DFT code, r²SCAN single point, 5 runs (60 atoms, 1 k-point): from 24 s (charged cell) to 48 s (spin-polarised) on 4 vCPUs (Intel Xeon), summing to 2.6 min.", "Our DFT code, r²SCAN single point with band energies (10 atoms, 135 k-points, bands at 16 k-points): 35 s on 4 vCPUs (Intel Xeon).", "Its runs, timed or not, include those on the perfect crystal, and any on an element, but not those behind its hull of competing phases."]}}